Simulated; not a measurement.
{"formula": "K2LiSnF6", "space_group": "R-3m", "property": "band gap", "method": {"name": "HSE06, without phonons or spin–orbit coupling, but for the values that name the coupling", "program": "dft", "known_error": "In our tests on 31 oxides and halides of Zn, Cd, Ga, In, Ge, Sn or Sb, HSE06's gap was nearly always narrower than the measured one, by 0.55 eV on average."}, "notes": ["HSE06's band edges were sought on its k-mesh, at points where the ground state's bands lie at or near their edges, and where its own levels pointed to a narrower gap. So a place that symmetry doesn't fix is usually taken from those bands, and is only rough.", "The change that spin–orbit coupling makes to the gap is from HSE06 made self-consistent with it.", "Coordinates of k are in the reciprocal axes of the conventional cell."], "structure": {"cell": {"a": 5.911, "c": 31.819}, "sites": [["K", "6c", 0, 0, 0.1174], ["K", "6c", 0, 0, 0.2688], ["Li", "6c", 0, 0, 0.3963], ["Sn", "3a", 0, 0, 0], ["Sn", "3b", 0, 0, 0.5], ["F", "18h", 0.1581, 0.8419, 0.4646], ["F", "18h", 0.1644, 0.8356, 0.0518]], "relaxed_in": "r²SCAN", "starting_structure": "a calculated one from the Open Quantum Materials Database"}, "values": {"band_gap_eV": 3.52, "gap_type": "indirect", "valence_top_at": "near k = (0.32, 0.35, 0.5)", "conduction_bottom_at": "zone-boundary point k = (0, 0, 1.5)", "least_direct_gap_eV": 3.66, "least_direct_gap_at": "zone-boundary point k = (0, 0, 1.5)", "band_gap_with_spin_orbit_eV": 3.52, "least_direct_gap_with_spin_orbit_eV": 3.66}, "ground_state": {"method": "r²SCAN", "program": "dft", "energy_above_hull_meV_per_atom": 80, "band_gap_eV": 2.62, "band_gap_with_spin_orbit_eV": 2.62, "magnetic_order": "none"}, "run_times": {"this_property": ["HSE06 single point with band energies, 2 runs (20 atoms): 21 s (16 k-points, bands at 2 k-points) and 28 s (32 k-points, bands at 1 k-point) on 16 vCPUs (Intel Xeon).", "HSE06+SOC single point with band energies (20 atoms, 16 k-points, bands at 2 k-points): 1.9 min on 32 vCPUs (Intel Xeon).", "Together these used 74 vCPU-minutes."]}}